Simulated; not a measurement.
{"formula": "CsRb4I5", "space_group": "Immm", "property": "relaxed structure and formation energy", "method": {"name": "r²SCAN+rVV10", "program": "our DFT code"}, "notes": ["A learned potential took the relaxation's first steps, and DFT finished it. No distortion of lower symmetry was looked for, except any that an order of spins or orbitals brings, so the crystal may be unstable against one.", "The values with spin–orbit coupling rest on a further run, with no atom moved. All the others leave it out. In our tests on six compounds, our DFT code and VASP differed by 0.01 eV per atom on average in the coupling's effect on the formation energy.", "The hull is built from a list of measured and predicted phases of these elements, in the same method. Most of those were relaxed by a learned potential and then loosely by DFT, which in a few left the potential's cell as it was.", "A label such as Rb1 counts that element's sites, in the structure's order.", "The formation energy is relative to bcc Cs, bcc Rb and solid I₂.", "The gap of a halide in r²SCAN+rVV10 is typically 25 to 35% too narrow, by our tests.", "With spin–orbit coupling a gap in r²SCAN+rVV10 is usually too narrow, so it needn't be nearer the real one than the gap without."], "structure": {"cell": {"a": 5.207, "b": 7.393, "c": 26.12}, "sites": [["Cs", "2a", 0, 0, 0], ["Rb", "4i", 0, 0, 0.2031], ["Rb", "4i", 0, 0, 0.3995], ["I", "2d", 0.5, 0, 0.5], ["I", "4j", 0.5, 0, 0.106], ["I", "4j", 0.5, 0, 0.3014]], "relaxed_in": "r²SCAN+rVV10", "before_relaxation": {"source": "a calculated one from the Alexandria database", "space_group": "Immm", "cell": {"a": 5.328, "b": 7.555, "c": 26.674}, "sites": [["Cs", "2a", 0, 0, 0], ["Rb", "4i", 0, 0, 0.2025], ["Rb", "4i", 0, 0, 0.3989], ["I", "2d", 0.5, 0, 0.5], ["I", "4j", 0.5, 0, 0.1053], ["I", "4j", 0.5, 0, 0.3005]]}}, "values": {"formation_energy_eV_per_atom": -1.717, "energy_above_hull_meV_per_atom": 11, "cohesive_energy_eV_per_atom": 2.85, "band_gap_eV": 4.41, "gap_is_direct": true, "least_direct_gap_eV": 4.41, "density_g_per_cm3": 3.66, "volume_Å3_per_atom": 50.28, "magnetic_order": "none", "formation_energy_with_spin_orbit_eV_per_atom": -1.704, "band_gap_with_spin_orbit_eV": 4.1, "least_direct_gap_with_spin_orbit_eV": 4.1, "dimensions_of_bonding": 3, "is_polar": false, "nearest_neighbours_Å": {"Rb–I": 3.64, "Cs–I": 3.7}, "neighbours": {"Cs": "6 I (2 at 3.70 and 4 at 3.80 Å) [CsI₆ octahedron, angles 86 to 94°]", "Rb1": "6 I (2 at 3.64, 2 at 3.66 and 2 at 3.70 Å) [RbI₆ octahedron]", "Rb2": "6 I (2 at 3.65 and 4 at 3.70 Å) [RbI₆ octahedron]", "I1": "2 Cs at 3.70 Å and 4 Rb at 3.70 Å", "I2": "4 Rb (2 at 3.64 and 2 at 3.70 Å) and 2 Cs at 3.80 Å", "I3": "6 Rb (2 at 3.65, 2 at 3.66 and 2 at 3.70 Å)"}, "lowest_mixture_of_other_formulas": [{"formula": "RbI", "space_group": "Fm-3m", "share_of_atoms": 0.8, "formation_energy_eV_per_atom": -1.71, "structure_is_from": "the Materials Project"}, {"formula": "CsI", "space_group": "Pm-3m", "share_of_atoms": 0.2, "formation_energy_eV_per_atom": -1.802, "structure_is_from": "the Materials Project"}], "energy_above_that_mixture_meV_per_atom": 11}, "notes_on_the_results": {"notes": ["Another structure of this formula, one from Alexandria in space group R-3m, lies 1 meV per atom below the crystal, which counts as a tie, and its volume is about 2% larger.", "No moments survive from a start with parallel spins.", "The band gap is direct, at Γ."], "on_the_method": {"known_error": "On compounds with a large volume per atom in our tests, it missed measured formation enthalpies by 0.06 eV per atom and volumes by 1.7% on average. Its competing phases and elements may have used any of our builds. Put on one zero, their energies agreed within 0.13 meV per atom in nine of ten, but about one magnetic run in fifty ended in another state."}}, "run_times": {"relaxation_and_ground_state": ["The learned potential PET-MAD, first guess at the structure, which DFT may not use (10 atoms): 7 s on 4 vCPUs (AMD EPYC).", "Our DFT code, r²SCAN+rVV10 single point, 2 runs (10 atoms): 11 s (15 k-points) and 23 s (25 k-points, spin-polarised) on 4 vCPUs (Intel Xeon).", "Our DFT code, r²SCAN+rVV10 relaxation, 2 runs (10 atoms): 5 s (25 k-points, 5 steps) and 10 s (80 k-points, 2 steps) on 16 vCPUs.", "Our DFT code, r²SCAN+rVV10 single point with band energies (10 atoms, 25 k-points, bands at 36 k-points): 4 s on 16 vCPUs (AMD EPYC).", "Our DFT code, r²SCAN+rVV10 single point with band energies (10 atoms, 25 k-points, bands at 4 k-points): 12 s on 4 vCPUs (Intel Xeon).", "Our DFT code, r²SCAN+rVV10+SOC single point with band energies, 2 runs (10 atoms, 15 k-points): 9 s (bands at 7 k-points) and 9 s (with a search for the band edges over many further k-points) on 16 vCPUs (AMD EPYC).", "Together these used 13 vCPU-minutes."]}}